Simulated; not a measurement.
{"formula": "Fr2WBr6", "space_group": "Fm-3m", "property": "altermagnetism and spin splitting", "method": {"name": "r²SCAN+U+rVV10 (U = 3 eV on W)", "program": "dft", "known_error": "Its classing of a given order agreed with a second analysis for all 137 antiferromagnets in our tests, so it is as sure as the calculated order and structure."}, "notes": ["In the calculated order, spins are opposed in half of the W–W pairs at 7.64 Å and in all at 10.80 Å. The real crystal's pattern can be another.", "The values leave out spin–orbit coupling.", "The remaining notes are on the crystal's structure and ground state.", "Nearly all the compounds of Fr from which the hull is built are copies of like elements' compounds, so a missing competing phase is likelier than usual.", "The magnetic orders were compared without spin–orbit coupling, which is strong on W, and can change which is lowest.", "r²SCAN+U+rVV10 can choose the wrong magnetic order, or give one to a crystal that really has none."], "caution": "The crystal's structure or ground state is in some doubt; see the notes after the results.", "structure": {"cell": {"a": 10.802}, "sites": [["Fr", "8c", 0.25, 0.25, 0.25], ["W", "4a", 0, 0, 0], ["Br", "24e", 0.2372, 0, 0]], "relaxed_in": "r²SCAN+U+rVV10 (U = 3 eV on W)", "starting_structure": "a guess, made by putting other elements into another crystal's structure, with its cell estimated from like compounds, by learned potentials and a fit to DFT's volumes"}, "values": {"is_altermagnet": false, "largest_spin_moment_within_a_sphere_μB": 1.41}, "ground_state": {"method": "r²SCAN+U+rVV10", "program": "dft", "energy_above_hull_meV_per_atom": 0, "magnetic_order": "antiferromagnetic"}, "notes_on_the_results": {"notes": ["It isn't an altermagnet, since a translation takes one spin's atoms to the other's, which makes the two spins' bands the same at every k-point. None of the orders that were searched is one.", "The remaining notes are on the crystal's structure and ground state.", "The spins lie 7.6 Å or more apart and hardly couple, so they would be paramagnetic at all but the lowest temperatures.", "The gap in r²SCAN+U+rVV10 may be too narrow, but a U on Mo or W can also open a gap in a crystal that is really a metal."]}}